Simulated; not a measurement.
{"formula": "C8H12Cl6N4O2Re", "space_group": "P2_1/c", "property": "orbital make-up of the electronic states", "method": {"name": "r²SCAN+rVV10, with Löwdin's projections of the states", "program": "our DFT code", "known_error": "In our tests on 61 crystals, our DFT code and VASP agreed within 0.05 eV on a centre and 1 point on a share nine times in ten, but another choice of orbitals often changes a share by 10 to 60% of itself, and typically moves a centre by 0.1 eV, or by 0.3 for an early metal's d and 0.7 for a metal's p."}, "notes": ["Our DFT code projects the states on free atoms' orbitals, made orthogonal by Löwdin's method, and our own script averages over energy, so counts and shares are approximate.", "A shell's centre is the mean energy of the middle 80% of its filled states, over all its element's atoms, and its marks are the means around their 10% and 90% points. Its count includes its share of the bonds, so a formally empty shell has one too.", "What a shell has below the lowest energy that is counted, as in the 2s bands of N, O and F, is left out, so its count can be short.", "Energies are from the valence-band top, and states are counted down to −12 eV. A shell may have gaps between its marks, so its centre is a mean and needn't be a level. Weight in a distant band can pull a mark far out, and the centre too.", "The shares of the highest filled and the lowest empty state are means over any states that are degenerate with them. Those within 0.3 eV can differ, since a flatter band nearby can outweigh that state.", "The rest of the states lies in shells that aren't named, such as most elements' outer s, or in no orbital, as between the atoms. Most metals' empty p shells aren't projected on, so their neighbours' counts and shares take in part of that weight.", "These states are calculated without spin–orbit coupling, which would split Re 5d.", "The remaining notes are on the crystal's structure and ground state.", "Without a U, the gap in r²SCAN+rVV10 of a compound with moments on an open d shell can be several times too narrow.", "The magnetic orders were compared without spin–orbit coupling, which is strong on Re, and can change which is lowest.", "r²SCAN+rVV10 can choose the wrong magnetic order, or give one to a crystal that really has none."], "caution": "The crystal's structure or ground state is in some doubt; see the notes after the results.", "values": {"filled_shells": {"Re 5d": {"electrons_per_atom": 4.9, "centre_eV": -2.92, "lower_mark_eV": -4.7, "upper_mark_eV": -0.1}, "C 2p": {"electrons_per_atom": 2.3, "centre_eV": -6.25, "lower_mark_eV": -9.4, "upper_mark_eV": -2.8}, "O 2p": {"electrons_per_atom": 5.0, "centre_eV": -5.0, "lower_mark_eV": -8.4, "upper_mark_eV": -2.4}, "N 2p": {"electrons_per_atom": 3.1, "centre_eV": -5.64, "lower_mark_eV": -9.9, "upper_mark_eV": -2.3}, "H 1s": {"electrons_per_atom": 0.5, "centre_eV": -7.32, "lower_mark_eV": -9.8, "upper_mark_eV": -4.6}, "Cl 3p": {"electrons_per_atom": 5.5, "centre_eV": -2.63, "lower_mark_eV": -4.6, "upper_mark_eV": -1.3}}, "shares_within_0.3_eV_of_the_valence_band_top_percent": {"Re 5d": 55, "Cl 3p": 41, "C 2p": 1, "H 1s": 1, "the rest": 2}, "shares_within_0.3_eV_of_the_conduction_band_bottom_percent": {"C 2p": 64, "N 2p": 32, "Cl 3p": 1, "Re 5d": 1, "the rest": 3}, "shares_of_the_highest_filled_state_percent": {"Re 5d": 54, "Cl 3p": 44, "the rest": 2}, "shares_of_the_lowest_empty_state_percent": {"C 2p": 64, "N 2p": 30, "Re 5d": 2, "Cl 3p": 1, "the rest": 3}, "other_spins_edge_below_the_valence_band_top_eV": 1.25, "other_spins_edge_above_the_conduction_band_bottom_eV": 0.03, "top_and_bottom_have_opposite_spins": true}, "structure": {"cell": {"a": 7.89, "b": 12.021, "c": 9.75, "beta": 118.65}, "sites": [["Re", "2a", 0, 0, 0], ["C", "4e", 0.2174, 0.093, 0.6555], ["C", "4e", 0.2366, 0.5192, 0.1321], ["C", "4e", 0.3221, 0.167, 0.6172], ["C", "4e", 0.44, 0.0184, 0.5349], ["O", "4e", 0.4242, 0.7135, 0.54], ["N", "4e", 0.3452, 0.556, 0.0702], ["N", "4e", 0.4333, 0.1281, 0.5593], ["H", "4e", 0.1272, 0.122, 0.704], ["H", "4e", 0.1625, 0.5819, 0.1638], ["H", "4e", 0.3198, 0.2564, 0.6306], ["H", "4e", 0.3082, 0.73, 0.5466], ["H", "4e", 0.4152, 0.6347, 0.5158], ["H", "4e", 0.5079, 0.1869, 0.5256], ["Cl", "4e", 0.0655, 0.1145, 0.2157], ["Cl", "4e", 0.1126, 0.659, 0.6628], ["Cl", "4e", 0.3147, 0.0373, 0.0382]], "relaxed_in": "r²SCAN+rVV10", "starting_structure": "a measured one from the Crystallography Open Database"}, "ground_state": {"method": "r²SCAN+rVV10", "program": "our DFT code", "energy_above_hull_meV_per_atom": 196, "magnetic_order": "ferromagnetic", "kind_of_order_is_decided_in_this_method": false}, "notes_on_the_results": {"notes": ["The remaining notes are on the crystal's structure and ground state.", "The magnetic order is undecided, since the lowest states are too close to rank with confidence. The spins lie 7.7 Å or more apart and hardly couple, so they would be paramagnetic at all but the lowest temperatures.", "The gap depends on the order: in r²SCAN+rVV10 and on the same k-points, another state, with opposed spins and no net moment, has a gap that is 0.06 eV wider."]}, "run_times": {"this_property": ["Our DFT code, r²SCAN+rVV10 single point with density of states (66 atoms, 36 k-points, 280-point k-mesh for the density of states, spin-polarised): 8.8 min on 16 vCPUs (Intel Xeon)."]}}